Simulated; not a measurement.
{"formula": "Ba3Np2PuO9", "space_group": "P-3m1", "property": "altermagnetism and spin splitting", "method": {"name": "r²SCAN+U (U = 1 eV on Np and 1 eV on Pu)", "program": "dft", "known_error": "Its classing of a given order agreed with a second analysis for all 137 antiferromagnets in our tests, so it is as sure as the calculated order and structure."}, "notes": ["In the calculated order, spins are opposed in all of the Np–Pu pairs at 4.43 Å and in all of the Np–Np pairs at 4.44 Å. The real crystal's pattern can be another.", "The values leave out spin–orbit coupling.", "The remaining notes are on the crystal's structure and ground state.", "The moments on neptunium and plutonium are the spins alone, without the orbital moment, which opposes the spin and is usually as large or larger. The real moments on neptunium and plutonium, and their order, may be quite different, or they may vanish.", "r²SCAN+U can choose the wrong magnetic order, or give one to a crystal that really has none."], "structure": {"cell": {"a": 6.264, "c": 7.698}, "sites": [["Ba", "1a", 0, 0, 0], ["Ba", "2d", "1/3", "2/3", 0.3322], ["Np", "2d", "1/3", "2/3", 0.833], ["Pu", "1b", 0, 0, 0.5], ["O", "3e", 0.5, 0, 0], ["O", "6i", 0.1656, 0.8344, 0.6676]], "relaxed_in": "r²SCAN+U (U = 1 eV on Np and 1 eV on Pu)", "starting_structure": "a calculated one from the Alexandria database"}, "values": {"is_altermagnet": false, "largest_spin_moment_within_a_sphere_μB": 3.55}, "ground_state": {"method": "r²SCAN+U", "program": "dft", "energy_above_hull_meV_per_atom": 44, "magnetic_order": "antiferromagnetic"}, "notes_on_the_results": {"notes": ["It isn't an altermagnet, since a translation takes one spin's atoms to the other's, which makes the two spins' bands the same at every k-point. None of the orders that were searched is one."]}}